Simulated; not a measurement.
{"formula": "CeTiGe", "space_group": "I4/mmm", "property": "Bader charges", "method": {"name": "r²SCAN, with Bader's analysis of the density", "program": "our DFT code", "known_error": "In our tests on over 100 crystals, our DFT code's and VASP's mean charges of an element differed by 0.01 e in the median, and by about 0.3 e at most, in perchlorates, where our DFT code's match a calculation with all the electrons."}, "notes": ["A Bader charge is not an oxidation state: in a salt it's usually smaller, and in an alloy it also counts how the atoms share the space.", "Our own script averages the atoms' charges, and gives any maximum of the density on a bond between two like atoms of a non-metal or metalloid to those atoms.", "Electrons between the atoms, as in an electride, count as an atom's unless the density has a maximum there.", "The remaining notes are on the crystal's structure and ground state.", "r²SCAN leaves the 4f electron of trivalent Ce at the Fermi level, which can make an insulator a metal. A partly filled 4f shell has several states in r²SCAN, and a calculation can end in one that is up to 0.1 eV per atom above the lowest.", "r²SCAN can give a metal moments that are too large, or that the real one lacks, and can choose the wrong order."], "structure": {"cell": {"a": 4.17, "c": 15.804}, "sites": [["Ce", "4e", 0, 0, 0.1726], ["Ti", "4c", 0, 0.5, 0], ["Ge", "4e", 0, 0, 0.3837]], "relaxed_in": "r²SCAN", "starting_structure": "a calculated one from the Materials Project"}, "values": {"mean_charges_e": {"Ce": 1.19, "Ti": 0.76, "Ge": -1.95}, "mean_basin_volumes_Å3": {"Ce": 24.3, "Ti": 15.3, "Ge": 29.1}}, "ground_state": {"method": "r²SCAN", "program": "our DFT code", "energy_above_hull_meV_per_atom": 0, "magnetic_order": "ferromagnetic"}, "run_times": {"this_property": ["Our DFT code, r²SCAN single point with Bader charges (6 atoms, 800 k-points, spin-polarised): 2.1 min on 4 vCPUs (AMD EPYC)."]}}